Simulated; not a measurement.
{"formula": "MgTiO3", "space_group": "R-3", "property": "infrared spectrum", "method": {"name": "r²SCAN, from the harmonic vibrations at Γ and the Born charges", "program": "dft", "known_error": "In our tests of r²SCAN on 200 measured infrared and Raman lines of 41 crystals, half of the frequencies were within 1.6% and nine in ten within 7%, soft ones worst, but no intensity was compared with a measurement."}, "notes": ["By symmetry, the optical modes are 5Ag + 5Eg, seen in Raman spectra alone; and 4Au + 4Eu, seen in infrared spectra alone.", "The lines are at their harmonic, transverse frequencies. Stability away from Γ wasn't calculated. Only some are described one by one, mostly the strongest. Intensities are areas, averaged over directions and for a mole of the formula as it's written. A relative one has the largest as 100, and is null where symmetry forbids the line. Brackets give the direction of the field that is absorbed. Only the main shares of the kinetic energy are given. A line with no motion named may still stretch bonds.", "The remaining notes are on the crystal's structure and ground state.", "In a wide-gap oxide of Ti, V, Nb, Ta, Mo or W, the gap in r²SCAN is typically 0 to 15% below the measured edge of absorption, by our tests."], "caution": "Some of these results are doubtful; see the notes after them.", "structure": {"cell": {"a": 5.054, "c": 13.879}, "sites": [["Mg", "6c", 0, 0, 0.1454], ["Ti", "6c", 0, 0, 0.356], ["O", "18f", 0.0177, 0.3717, 0.92]], "relaxed_in": "r²SCAN", "starting_structure": "a measured one from the Crystallography Open Database"}, "values": {"infrared_active_lines": 8, "strongest_line_cm-1": 326, "its_intensity_km_per_mol": 1404, "total_intensity_km_per_mol": 5625, "highest_polar_longitudinal_frequency_cm-1": 815, "lines": [{"frequency_cm-1": 227, "symmetry": "Ag", "relative_intensity": null, "raman_active": true, "kinetic_energy": "Ti 76%, Mg 21%"}, {"frequency_cm-1": 269, "symmetry": "Eu (⊥ c)", "relative_intensity": 56, "raman_active": false, "kinetic_energy": "O 43%, Ti 36%, Mg 22%", "motion": "stretches Ti–O"}, {"frequency_cm-1": 310, "symmetry": "Au (∥ c)", "relative_intensity": 41, "raman_active": false, "kinetic_energy": "O 57%, Mg 42%"}, {"frequency_cm-1": 326, "symmetry": "Eu (⊥ c)", "relative_intensity": 100, "raman_active": false, "kinetic_energy": "Mg 55%, O 38%"}, {"frequency_cm-1": 410, "symmetry": "Au (∥ c)", "relative_intensity": 7, "raman_active": false, "kinetic_energy": "O 49%, Mg 34%, Ti 16%"}, {"frequency_cm-1": 446, "symmetry": "Eu (⊥ c)", "relative_intensity": 62, "raman_active": false, "kinetic_energy": "O 93%"}, {"frequency_cm-1": 506, "symmetry": "Au (∥ c)", "relative_intensity": 24, "raman_active": false, "kinetic_energy": "O 61%, Ti 35%", "motion": "stretches Ti–O"}, {"frequency_cm-1": 552, "symmetry": "Eu (⊥ c)", "relative_intensity": 99, "raman_active": false, "kinetic_energy": "O 86%", "motion": "stretches Ti–O"}, {"frequency_cm-1": 713, "symmetry": "Au (∥ c)", "relative_intensity": 11, "raman_active": false, "kinetic_energy": "O 93%", "motion": "stretches Ti–O"}, {"frequency_cm-1": 717, "symmetry": "Ag", "relative_intensity": null, "raman_active": true, "kinetic_energy": "O 98%", "motion": "stretches Ti–O"}], "all_absorbing_lines_cm-1": [269, 310, 326, 410, 446, 506, 552, 713], "their_relative_intensities": [56, 41, 100, 7, 62, 24, 99, 11]}, "measured": ["The measured highest Raman-active phonon that isn't an LO mode is 714 cm⁻¹, at room temperature, by Raman spectroscopy, on a polycrystal (Okada et al., American Mineralogist, 2008).", "A measured frequency includes anharmonicity, which a harmonic one leaves out, and a mode that the measurement doesn't see can lie higher."], "ground_state": {"method": "r²SCAN", "program": "dft", "energy_above_hull_meV_per_atom": 0, "magnetic_order": "none"}, "notes_on_the_results": {"notes": ["The second strongest line, at 552 cm⁻¹, is 99% as strong as the strongest, so a small error could make them change places.", "The Born charges, as means over directions and each element's atoms, are 2.40 for Mg, 4.65 for Ti and −2.35 for O."]}, "run_times": {"this_property": ["r²SCAN DFPT Γ-point phonons, permittivity and Born charges with their ground state (10 atoms, 98 k-points): 79 s on 16 vCPUs (Intel Xeon)."]}}